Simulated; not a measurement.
{"step": "C2* → 2 C*", "face": "Al₃Sc(111)", "about": "Part of a network of reactions for the thermal atomic layer deposition of Al3Sc on itself. The slab was cut from the crystal at rev-vdW-DF2's lattice (a = 4.094 Å), and is 7.3 Å thick, with its lowest 50% of atoms held and Al and Sc outermost. In rev-vdW-DF2 it had the lowest surface energy of 9 endings of 5 low-index faces that aren't polar, each in its smallest cell, at chemical potentials midway between those of the film's equilibria with its two neighbouring solids. In rev-vdW-DF2's tests of this slab with Cl, CO and an adatom, a finer k-mesh than the energies' moved an energy of adsorption by up to 0.03 eV (2.3%), a wider cell (where the site was the same) by 0.04 eV (2.8%), and more held layers by 0.11 eV (7.6%), where the percentages are of those energies' mean size.", "method": "Plane-wave PAW DFT in our DFT code. rev-vdW-DF2 made the structures and vibrations, from starts that learned potentials proposed, and r²SCAN+rVV10, optB88-vdW and RPBE are single points on those structures. optB88-vdW is close kin to rev-vdW-DF2, so their agreement shows little, and RPBE has no dispersion, so it binds large fragments too weakly. A star marks what is adsorbed. Each fragment is alone in its cell on a clean face, where a film that grows is crowded and rough. Energies are electronic, with no zero-point energy unless they say so. The slab is Al48Sc16, with its lowest 32 atoms held, in a cell of 1.16 nm² by 22.5 Å, with a dipole correction. Its k-mesh is 2×2 shifted for structures and 3×3 shifted for energies, which are extrapolated from a Gaussian smearing of 0.2 eV. Each energy had a search for lower electronic states. rev-vdW-DF2's also tested for a magnet, and the other methods have spin only where it found one. Wavenumbers are with the slab held still, so by the reduced mass the stretch of a bond to one of its atoms is too low, by up to about half where that atom is much the lighter. Reactants and products are each at their lowest found, and apart, from runs that aren't among those timed here. Atoms count as bonded within 1.22 times the sum of their covalent radii plus 0.1 Å, and hollows of different stacking aren't told apart.", "search": "The learned potential PET-MAD began 18 scans and 40 guesses with the bonds half made, and refined the lowest, which it also tried at 24 other places. Another learned potential climbed from 32 copies of the lowest tops. DFT tried 1 of the lowest paths, and a lower one may exist. Moves between sites and conformers are taken to be faster than the step. One calculator jumped between all these structures, which is the likely cause of any warning on its trajectory's energy.", "known_errors": ["Against 15 barriers of small molecules on Ru, Rh, Ir and NiAl, derived from measurements (three are those of functionals that match molecular beams, one of them RPBE), the mean absolute error was 0.41 eV (46% of the mean size) in rev-vdW-DF2, 0.50 (55%) in r²SCAN+rVV10, 0.35 (39%) in optB88-vdW and 0.16 (18%) in RPBE. On average rev-vdW-DF2 put the 7 from the gas 0.56 eV (77%) too low, the 5 splittings on the surface 0.29 eV (31%) too low and the 3 recombinations 0.28 eV (22%) too high. In rev-vdW-DF2, 29 differences between them of over 0.2 eV (0.87 on average) were 58% off, and 86% had the right sign. So rev-vdW-DF2 missed our pass mark (0.2 eV and 25%, with differences under 50% off and 85% right in sign). RPBE met it. Trends between faces are barely tested. No measured case had a halogen, a precursor or a large ligand, or was on Mo or a silicide.", "No measured case had B, Si, P, a bare cluster or a C–C scission, and the error in an energy of formation grows with each atom.", "A random 162 steps were searched again on PET-MAD alone, about three times as hard and from another seed. In rev-vdW-DF2 its top was over 0.1 eV lower (about 14% of a typical barrier) in 24, and that much higher in 11. Only 10 of the lower ones were converged saddles that lead to the products, and those were at most 0.5 eV lower.", "As a test of the program alone, VASP made r²SCAN+rVV10 single points on the same structures for 1099 steps of smaller fragments without spin. Its barriers differed from our DFT code's by a mean 0.004 eV (0.6% of their mean size), and by at most 0.03."], "outcome": "The top is a saddle that was converged on DFT's forces, with a negative curvature along its mode. DFT relaxations from its two sides gave the structures before and after it. Those could stop at 0.05 eV/Å, so either may be a shelf and no true minimum.", "top_above_the_reactants_eV": {"rev-vdW-DF2": 1.31, "r²SCAN+rVV10": 1.42, "optB88-vdW": 1.29, "RPBE": 1.43, "range": "0.14 eV, 10% of their mean size (0.13 eV without RPBE)"}, "reaction_energy_eV": {"rev-vdW-DF2": -0.54, "r²SCAN+rVV10": -0.44, "optB88-vdW": -0.56, "RPBE": -0.26, "range": "0.30 eV, 67% of their mean size (0.12 eV without RPBE)", "signs": "agree"}, "rates": {"about": "By transition-state theory, at kT/h over the highest in free energy of the top and the two sides, with no tunnelling, diffusion or count of equivalent paths. Where two fragments meet, a constant is per site, and is to be multiplied by both coverages. The adsorbate's atoms vibrate harmonically on a rigid slab, with imaginary modes and those under 50 cm⁻¹ raised to that, which understates the entropy of what is loosely bound.", "°C": [200, 300, 400], "forward": {"rev-vdW-DF2_zero_point_change_to_the_top_eV": -0.06, "rev-vdW-DF2_prefactor_over_the_top_at_300_°C_per_s": "7.2e+12", "log10_rate_constant_per_s": {"rev-vdW-DF2": [-0.5, 1.9, 3.6], "r²SCAN+rVV10": [-1.7, 0.9, 2.7], "optB88-vdW": [-0.3, 2.0, 3.7], "RPBE": [-1.8, 0.8, 2.7], "range": [1.5, 1.2, 1.0], "range_without_RPBE": [1.4, 1.1, 1.0]}}, "backward": {"rev-vdW-DF2_zero_point_change_to_the_top_eV": -0.05, "rev-vdW-DF2_prefactor_over_the_top_at_300_°C_per_s": "1.3e+13", "log10_rate_constant_per_s": {"rev-vdW-DF2": [-6.1, -2.7, -0.3], "r²SCAN+rVV10": [-6.3, -2.9, -0.4], "optB88-vdW": [-6.2, -2.7, -0.3], "RPBE": [-4.4, -1.3, 0.9], "range": [1.9, 1.6, 1.3], "range_without_RPBE": [0.2, 0.2, 0.1]}}}, "in_rev-vdW-DF2": {"apart": {"C2*": "C to 2 Al and 2 Sc (×2)", "C*": "C to 4 Al and 2 Sc"}, "along_the_path": {"before": {"eV_against_the_top_on_the_structures_mesh": -0.55, "parting_C1–C2_Å": 1.43, "bonded": "C to 2 Al and 2 Sc (×2)"}, "top": {"eV_against_the_top_on_the_structures_mesh": 0.0, "parting_C1–C2_Å": 1.99, "bonded": "C to 4 Al and 2 Sc; C to 3 Al and 1 Sc"}, "after": {"eV_against_the_top_on_the_structures_mesh": -0.96, "parting_C1–C2_Å": 2.79, "bonded": "C to 4 Al and 2 Sc; C to 3 Al and 1 Sc"}}, "at_the_top": {"bonds_to_the_slab_Å": {"C1–Al(s)": [2.11, 2.11, 2.16, 2.17], "C1–Sc(s)": [2.16, 2.18], "C2–Al(s)": [1.98, 1.99, 2.02], "C2–Sc(s)": [2.5]}, "bader_charge_e": -4.44, "bader_charges_e": {"C1": -2.39, "C2": -2.04}, "work_function_eV": {"clean": 4.43, "with_it": 4.27}, "d_band_centre_of_the_bonded_atoms_when_clean_eV": 1.94, "largest_move_of_a_slab_atom_Å": 0.36, "wavenumbers_cm-1": "258i 326 469 477 534 571", "structure_Å": "C1 0.00 0.00 -1.18; C2 1.37 0.79 0.03; Sc(s) 1.51 0.87 -2.47; Al(s) -1.45 0.83 -2.47; Al(s) 0.01 -1.68 -2.47; Sc(s) -1.62 -0.94 -0.07; Al(s) 1.31 -1.19 0.07; Al(s) -0.37 1.73 0.05; Al(s) 3.10 1.80 -0.21"}}, "doubts": ["Some of these results are doubtful; see the notes after them."], "notes_on_the_results": {"doubts": ["C2* moves an atom of the slab by 0.87 Å, so it doesn't simply lie on the face as that was cut.", "C* has an atom of C sunk below the slab's outer ones, and lies 0.60 eV in rev-vdW-DF2 under its lowest pose without that. Sites under a face weren't sought, so another face's or fragment's may have been missed."]}, "run_times": ["a search for a fragment's poses with the learned potential PET-MAD (66 atoms): 101 s on 16 vCPUs (Intel Xeon).", "a search for a step's saddles with the learned potential PET-MAD (66 atoms): 489 s on 16 vCPUs (AMD EPYC).", "rev-vdW-DF2 search for a saddle and its ends in our DFT code, with the learned potential PET-MAD choosing the steps (66 atoms): 327 s on 16 vCPUs (AMD EPYC).", "rev-vdW-DF2 relaxation of a slab in our DFT code (64 atoms): 17 s on 16 vCPUs (AMD EPYC).", "rev-vdW-DF2 single point on a slab in our DFT code, with a search for lower electronic states, 3 runs (64 to 66 atoms): 12 to 178 s each on 16 vCPUs (AMD EPYC).", "r²SCAN+rVV10 single point on a slab in our DFT code, with a search for lower electronic states, 2 runs (64 to 66 atoms): 69 to 94 s each on 16 vCPUs (AMD EPYC).", "optB88-vdW single point on a slab in our DFT code, with a search for lower electronic states, 2 runs (64 to 66 atoms): 29 to 96 s each on 16 vCPUs (AMD EPYC, Intel Xeon).", "RPBE single point on a slab in our DFT code, with a search for lower electronic states, 2 runs (64 to 66 atoms): 25 to 36 s each on 16 vCPUs (AMD EPYC).", "searches for saddles and their ends with a learned potential, and not DFT (66 atoms): 22 s on one shared H100.", "rev-vdW-DF2 force constants of an adsorbate by finite differences in our DFT code (66 atoms): 133 s on 16 vCPUs (AMD EPYC)."]}